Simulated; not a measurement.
{"formula": "Nb2VTe4Se2", "space_group": "P3m1", "property": "orbital make-up of the electronic states", "method": {"name": "r²SCAN+rVV10, with Löwdin's projections of the states", "program": "our DFT code", "known_error": "In our tests on 61 crystals, our DFT code and VASP agreed within 0.05 eV on a centre and 1 point on a share nine times in ten, but another choice of orbitals often changes a share by 10 to 60% of itself, and typically moves a centre by 0.1 eV, or by 0.3 for an early metal's d and 0.7 for a metal's p."}, "notes": ["Our DFT code projects the states on free atoms' orbitals, made orthogonal by Löwdin's method, and our own script averages over energy, so counts and shares are approximate.", "A shell's centre is the mean energy of the middle 80% of its filled states, over all its element's atoms, and its marks are the means around their 10% and 90% points. Its count includes its share of the bonds, so a formally empty shell has one too.", "Energies are from the Fermi level, and states are counted down to −17 eV. A shell may have gaps between its marks, so its centre is a mean and needn't be a level. Weight in a distant band can pull a mark far out, and the centre too.", "Densities of states are of both spins, and are converged to about 5%, except beside narrow peaks and in dips. Those at the Fermi level are averaged over about 0.1 eV, so beside a steep edge they take in its tail.", "The rest of the states lies in shells that aren't named, such as most elements' outer s, or in no orbital, as between the atoms. Most metals' empty p shells aren't projected on, so their neighbours' counts and shares take in part of that weight.", "These states are calculated without spin–orbit coupling, which would split Se 4p and Te 5p.", "The remaining notes are on the crystal's structure and ground state.", "Without a U, r²SCAN+rVV10 can turn an insulating sulfide or selenide with moments into a metal, as r²SCAN did GaV₄S₈ in our tests, though most such metals had no gap in HSE06 either.", "r²SCAN+rVV10 can give a metal moments that are too large, or that the real one lacks, and can choose the wrong order."], "caution": "The crystal's structure or ground state is in some doubt; see the notes after the results.", "values": {"filled_shells": {"Nb 4d": {"electrons_per_atom": 4.3, "centre_eV": -2.26, "lower_mark_eV": null, "upper_mark_eV": -0.5}, "V 3d": {"electrons_per_atom": 3.7, "centre_eV": -1.92, "lower_mark_eV": -4.8, "upper_mark_eV": -0.6}, "Te 5s": {"electrons_per_atom": 1.8, "centre_eV": -11.07, "lower_mark_eV": -12.0, "upper_mark_eV": -7.0}, "Te 5p": {"electrons_per_atom": 4.1, "centre_eV": -2.71, "lower_mark_eV": -4.8, "upper_mark_eV": -0.8}, "Se 4p": {"electrons_per_atom": 4.5, "centre_eV": -2.86, "lower_mark_eV": -4.7, "upper_mark_eV": -0.9}}, "states_at_the_fermi_level_per_eV_per_atom": 0.38, "mean_states_per_eV_per_atom_in_ranges_from_the_fermi_level": {"−1.5 to 0 eV": 0.82, "−0.3 to 0 eV": 0.44, "0 to 0.3 eV": 0.4, "0 to 1.5 eV": 0.37}, "shares_at_the_fermi_level_percent": {"Nb 4d": 40, "V 3d": 24, "Te 5p": 21, "Se 4p": 9, "Te 5s": 1, "the rest": 4}, "states_at_the_fermi_level_per_eV_per_atom_of_its_element": {"Nb 4d": 0.68, "V 3d": 0.82, "Te 5s": 0.007, "Te 5p": 0.18, "Se 4p": 0.16}}, "structure": {"cell": {"a": 3.597, "c": 20.79}, "sites": [["Nb", "1a", 0, 0, 0], ["Nb", "1b", "1/3", "2/3", 0.3426], ["V", "1a", 0, 0, 0.6577], ["Te", "1a", 0, 0, 0.2528], ["Te", "1a", 0, 0, 0.4321], ["Te", "1b", "1/3", "2/3", 0.0898], ["Te", "1b", "1/3", "2/3", 0.9106], ["Se", "1b", "1/3", "2/3", 0.585], ["Se", "1b", "1/3", "2/3", 0.7302]], "relaxed_in": "r²SCAN+rVV10", "starting_structure": "a calculated one from the Alexandria database"}, "ground_state": {"method": "r²SCAN+rVV10", "program": "our DFT code", "energy_above_hull_meV_per_atom": 141, "magnetic_order": "ferromagnetic", "kind_of_order_is_decided_in_this_method": false}, "notes_on_the_results": {"notes": ["Part of Nb 4d lies far down, among the s bands, which pull its lower mark down to −6.7 eV, so that isn't given as a value.", "Within 1.5 eV of the Fermi level the density of states, per eV and atom and averaged over about 0.1 eV, is highest (1.25) at −0.80 eV. Within 1.5 eV of the Fermi level it is lowest (0.13) at +1.20 eV.", "The remaining notes are on the crystal's structure and ground state.", "The magnetic order is undecided, since the lowest states are too close to rank with confidence."]}, "run_times": {"this_property": ["Our DFT code, r²SCAN+rVV10 single point with density of states (9 atoms, 363 k-points, 1,764-point k-mesh for the density of states, spin-polarised): 3.7 min on 16 vCPUs (Intel Xeon)."]}}